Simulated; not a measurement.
{"formula": "BiF5", "space_group": "C2/c", "property": "refractive index and optical absorption", "method": {"name": "r²SCAN+rVV10 by independent particles, moved to HSE06's gap, without excitons, local fields, phonons or spin–orbit coupling", "program": "dft", "known_error": "In our tests on 54 crystals with direct gaps over 1.2 eV, it missed the refractive index measured below the gap by 3% on average, while Abbe numbers were about a quarter too high, and absorption near the edge was often only half the measured."}, "notes": ["Local fields would lower the index and the absorption most for light polarised perpendicular to its chains. If p, d or f levels of Bi form a band edge, spin–orbit coupling mixes them, which can brighten a weak or forbidden transition, though not one that parity forbids, and can shrink the spread between polarisations.", "The onsets rest on HSE06's gap, which is too narrow in such halides, and leave out excitons, which lower a real edge and so take back part of that error. In our tests on five, that gap lay from 1.5 eV under the measured edge of absorption to 0.3 above it.", "The remaining notes are on the crystal's structure and ground state.", "The gap of a halide in r²SCAN+rVV10 is typically 25 to 35% too narrow, by our tests."], "caution": "The crystal's structure or ground state is in some doubt; see the notes after the results.", "structure": {"cell": {"a": 9.681, "b": 4.891, "c": 7.96, "beta": 115.15}, "sites": [["Bi", "4a", 0, 0, 0], ["F", "4e", 0, 0.1624, 0.25], ["F", "8f", 0.0952, 0.3296, 0.9542], ["F", "8f", 0.2025, 0.1582, 0.6457]], "relaxed_in": "r²SCAN+rVV10", "starting_structure": "a calculated one from the Materials Project"}, "values": {"refractive_index_at_long_wavelengths": 1.64, "electronic_permittivity": 2.69, "refractive_index_at_589_nm": 1.67, "refractive_index_at_589_nm_by_polarisation": {"along c": 1.61, "along b": 1.68, "perpendicular to the bc plane": 1.71}, "birefringence_at_long_wavelengths": 0.098, "birefringence_at_589_nm": 0.108, "abbe_number": 30, "onset_of_direct_absorption_at_1_per_μm_eV": 4.47, "onset_above_band_gap_eV": 0.27, "onset_of_direct_absorption_at_10_per_μm_eV": 4.78, "direct_absorption_at_589_nm_per_μm": 0, "efficiency_of_an_ideal_solar_cell_0.5_μm_thick_by_direct_absorption_percent": 0.0}, "ground_state": {"method": "r²SCAN+rVV10", "program": "dft", "energy_above_hull_meV_per_atom": 7, "magnetic_order": "none"}, "notes_on_the_results": {"notes": ["Every transition is moved up by 1.45 eV, which makes the least direct gap 4.29 eV, as in HSE06. The band gap in HSE06 is 4.20 eV, and without phonons nothing is absorbed between the two.", "The transition across r²SCAN+rVV10's least direct gap, at Γ, is forbidden or nearly so: its Kane energy 2|p|²/m is under 0.01 eV. The first transition at that point whose mean Kane energy is 1 eV or more lies 0.19 eV higher.", "Some polarisation reaches 1 per μm at 4.46 eV, and at 4.62 eV all of them do, a spread of 0.16 eV. The first polarisation lies nearly perpendicular to the bc plane and the last at 6° from c, 89° apart.", "Up to 11 eV, the mean ε₂, smoothed by 0.1 eV, has peaks of 1.5 at 6.2 eV and 3.9 at 8.6 eV.", "The remaining notes are on the crystal's structure and ground state.", "The crystal's relaxation moved far from the starting structure.", "The crystal lies 7 meV per atom above another structure of this formula, a measured one (COD 1537392) in space group I4/m."]}, "run_times": {"this_property": ["HSE06 single point with band energies (12 atoms, 60 k-points, bands at 4 k-points): 22 s on 16 vCPUs (AMD EPYC).", "r²SCAN+rVV10 single point with independent-particle optics, 2 runs (12 atoms, 108 k-points): 21 s (1 k-point for the optics, 20 empty bands) and 9.7 min (37 empty bands, k·p interpolation between the k-points) on 4 vCPUs (AMD EPYC).", "Together these used 46 vCPU-minutes."]}}